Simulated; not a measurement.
{"material": "A free film of polar orthorhombic (Pca2₁) Hf0.5Zr0.5O2 with (101) faces, 8 layers of cations thick, at its crystal's own lattice, with 1 × (Cl⁻ added on the polarisation's positive face and H⁺ added on its negative one) in the cell", "series": ["A free film of polar orthorhombic (Pca2₁) Hf0.5Zr0.5O2 with (101) faces, 8 layers of cations thick, at its crystal's own lattice. What changes is what cancels the polarisation's bound charge.", "A free film of a compound in the phase polar orthorhombic (Pca2₁) with (101) faces, 8 layers of cations thick, at its crystal's own lattice, with 1 × (Cl⁻ added on the polarisation's positive face and H⁺ added on its negative one) in the cell. What changes is the compound."], "method": "Plane-wave PAW DFT in VASP 6.6.1, with static nuclei and a 600 eV cutoff, on a neutral periodic film of Zr8Hf8O32HCl with 14 Å of vacuum and a dipole correction. It was cut from the crystal's r²SCAN+rVV10 structure (indexed on a cell of 5.248, 5.039 and 5.061 Å at 90.0°, 90.2° and 90.0°), with a face of 5.039 × 7.304 Å at 90.0°. Hf and Zr fill alternate planes, which cross the film. Energies are on a 2×1 k-mesh that is shifted off Γ. Levels are on a 2×2 one with Γ, which can miss a band's edge, and so are HSE06's energies, as differences from r²SCAN+rVV10's. One-shot HSE06 is HSE06's energy and levels on r²SCAN+rVV10's orbitals, without self-consistency. There is no vibrational energy, substrate or electrode. The learned potential PET-MAD, with an electrostatic term of ours, relaxed 738 arrangements of a face on 1 cut of the crystal, with the inside held, and then 44 whole films. With its steps, r²SCAN+rVV10 relaxed 4 structures, and this is the lowest that keeps the phase. The others ended +0.00, +0.11 and +0.24 eV from it. No larger cell was searched, and no other phase unless the film fell into it. Every atom was free, with no symmetry. The other functionals' values are single points on that structure and on its crystal's. By our own marks, a film keeps its phase if at most a twentieth of its middle layers' bonds break, as few are new, and as vectors they lie within 0.35 Å of the crystal's on average. A bond that moves by over 1.2 Å counts as broken.", "known_errors": ["We have no measured energy for this sort of ending.", "The crystals' ionisation energies in HSE06, one-shot or self-consistent, against 9 from photoemission on oxides and GaN: 7% off on average (our mark is 10%), and 3 are too large in size; the changes between them are 71% off (mark 50%), and 24 of 27 go the right way. This missed our marks.", "A search with twice the effort, from another seed, found a lower form, by over 0.02 J/m², in 3 of 34 films with an ending or moved ions that keep their phase. The largest gain was 0.09 J/m², or 8% of their mean surface energy.", "The records give the forms so found, but a film with no such start may have missed as much.", "With hydrogen on the faces, the levels depend on which of several nearly tied arrangements is lowest. In 33 of our first 94 watered films with several forms, those within 0.1 eV of each other differed by over 0.5 eV in the vacuum's step, and by up to 1.9 eV, or 30% of an ionisation energy.", "In PBEsol, Quantum ESPRESSO's energies for each area differ from VASP's by 1.1% on average, in 82 of our bare films.", "On average over the 306 of our bare Hf0.5Zr0.5O2 films that had both, one-shot HSE06 differs from self-consistent HSE06 by 0.2% in the energy for each area, +0.05 eV (+0.6%) in the ionisation energy and +0.13 eV (+2.4%) in the gap."], "doubts": ["Some of these results are doubtful; see the notes after them."], "thickness_at_the_crystal's_density_nm": 1.45, "r²SCAN+rVV10_phase": "Of the 81 bonds that its middle has as cut, it has broken 0, and it has made 0 new. As vectors they lie 0.08 Å from the crystal's. The coordination there is 6.8. So it keeps its phase.", "energies": {"about": "The film's energy over that of its crystal and the gases, for the area of its two faces, so it's their mean. The cell takes up 1 HCl, as free molecules at 0 K.", "surface_energy_J_per_m2": {"r²SCAN+rVV10": 1.37, "r²SCAN": 1.168, "PBEsol": 1.104, "LDA": 1.274, "one-shot HSE06": 1.086, "HSE06": 1.082, "spread_as_percent_of_the_main_value": 21}, "the_compound's_usual_phase": "monoclinic (P2₁/c)", "the_film's_energy_over_that_phase's_crystal_and_the_gases_meV_per_cation": {"r²SCAN+rVV10": 432.1, "r²SCAN": 389.9, "PBEsol": 372.4, "LDA": 409.1, "one-shot HSE06": 377.8, "HSE06": 377.3}, "its_own_crystal's_part_of_that_meV_per_cation": {"r²SCAN+rVV10": 38.7, "r²SCAN": 54.6, "PBEsol": 55.2, "LDA": 43.3, "one-shot HSE06": 66.1, "HSE06": 66.5}, "energy_of_the_change_from_the_bare_film_eV": {"for": "each pair of charges", "r²SCAN+rVV10": -3.844, "r²SCAN": -3.598, "PBEsol": -3.341, "LDA": -3.592, "one-shot HSE06": -3.297, "HSE06": -3.277, "methods_agree_on_the_sign": "yes"}}, "r²SCAN+rVV10_stress": {"about": "The film's stress beyond its crystal's, as the mean of its two faces. It's positive where a face would shrink, and x is along the cell's first axis.", "surface_stress_N_per_m": {"xx": 0.55, "yy": 3.43, "xy": -1.08}}, "r²SCAN+rVV10_polarisation": {"the_crystal's_bound_charge_by_formal_charges": "0.87 e on each face of the cell (38 μC/cm²), positive on the bottom", "opposite_charge_of_the_moved_ions_e": 1, "cations'_mean_shift_against_the_anions_along_x_y_and_the_normal_A": {"in_the_crystal": [0.0, -0.211, -0.197], "in_the_film's_middle": [-0.004, -0.222, -0.223]}, "about_that_shift": "The film's is the crystal's, plus the mean change in each middle cation's offset from the centre of the 8 anions that are its nearest in the unstrained crystal.", "that_shift_in_the_middle_along_the_crystal's_as_percent_of_it": 109}, "levels_eV": {"the_top's_vacuum_over_the_bottom's": {"r²SCAN+rVV10": -1.34, "r²SCAN": -1.36, "PBEsol": -1.27, "LDA": -1.21, "HSE06": -1.46}, "about_the_edges": "Against the vacuum beside each face. The film's own edges are its last filled and first empty levels, wherever in the film they lie. The crystal's edges are those of the bulk, placed by the mean potential at the middle layers' cations, so they leave out surface states and confinement.", "the_film's_own_edges": {"r²SCAN+rVV10": {"top": {"ionisation_energy": 5.94, "electron_affinity": 1.73}, "bottom": {"ionisation_energy": 7.29, "electron_affinity": 3.08}, "gap": 4.21}, "one-shot HSE06": {"top": {"ionisation_energy": 6.68, "electron_affinity": 1.33}, "bottom": {"ionisation_energy": 8.03, "electron_affinity": 2.68}, "gap": 5.35}, "HSE06": {"top": {"ionisation_energy": 6.53, "electron_affinity": 1.38}, "bottom": {"ionisation_energy": 7.99, "electron_affinity": 2.85}, "gap": 5.15}}, "the_crystal's_edges": {"r²SCAN+rVV10": {"top": {"ionisation_energy": 6.09, "electron_affinity": 1.59}, "bottom": {"ionisation_energy": 7.44, "electron_affinity": 2.94}, "gap": 4.5}, "one-shot HSE06": {"top": {"ionisation_energy": 6.84, "electron_affinity": 1.12}, "bottom": {"ionisation_energy": 8.19, "electron_affinity": 2.47}, "gap": 5.72}, "HSE06": {"top": {"ionisation_energy": 6.72, "electron_affinity": 1.09}, "bottom": {"ionisation_energy": 8.18, "electron_affinity": 2.55}, "gap": 5.63}}, "change_in_the_crystal's_ionisation_energy_from_the_bare_film_as_the_faces'_mean": {"r²SCAN+rVV10": 0.11, "one-shot HSE06": 0.1, "HSE06": 0.09, "methods_agree_on_the_sign": "yes"}}, "r²SCAN+rVV10_structure": {"about": "Coordinations are Hoppe's effective ones, with their weighted bond lengths. An anion's charge is Bader's, with its hydrogens'. A face's anions are those down to 1.2 Å under its outer layer of cations.", "space_group_within_0.05_A": "P1", "its_cut_leaves_two_like_faces": false, "the_crystal": {"coordination": 6.8, "bond_A": 2.139, "bader_charge_e": 2.67, "anions": ["4 O on 3 cations at 2.11 Å, -1.33 e", "4 O on 4 cations at 2.18 Å, -1.34 e"]}, "layers_of_cations_from_the_top": {"coordination": [5.0, 6.5, 6.8, 6.8, 6.8, 6.8, 6.7, 5.1], "bond_A": [2.071, 2.134, 2.139, 2.14, 2.143, 2.141, 2.153, 2.109], "bader_charge_e": [2.6, 2.67, 2.67, 2.67, 2.67, 2.67, 2.66, 2.59]}, "spacings_between_them_A": [1.629, 1.909, 1.776, 1.863, 1.758, 1.885, 1.633], "their_changes_from_the_crystal's_percent": [-10.4, 5.0, -2.3, 2.4, -3.3, 3.7, -10.2], "each_face's_anions_and_any_foreign_ones_inside": {"top": ["1 O on 2 cations at 1.98 Å, -1.25 e", "3 O on 3 cations at 2.15 Å, -1.32 e", "1 OH on 2 cations at 2.23 Å, -0.71 e"], "bottom": ["1 Cl on 1 cation at 2.41 Å, -0.70 e", "4 O on 3 cations at 2.16 Å, -1.30 e"]}, "cell_A": [[5.039, 0.0, 0.0], [0.0, 7.304, 0.0], [0.0, 0.0, 29.5]], "fractional_positions": {"H": "0.0973 0.9756 0.7627", "O": "0.9049 0.9761 0.7610; 0.5731 0.4655 0.7335; 0.0711 0.6019 0.7260; 0.4679 0.9930 0.7253; 0.0676 0.2254 0.6956; 0.4629 0.7246 0.6680; 0.9237 0.8544 0.6660; 0.5339 0.2473 0.6638; 0.9391 0.4893 0.6336; 0.5464 0.9851 0.6067; 0.0788 0.1118 0.6039; 0.4706 0.5037 0.6029; 0.0788 0.7507 0.5732; 0.4622 0.2432 0.5446; 0.9278 0.3724 0.5418; 0.5462 0.7627 0.5413; 0.9286 0.0090 0.5107; 0.5428 0.5029 0.4835; 0.0829 0.6387 0.4825; 0.4593 0.0199 0.4795; 0.0754 0.2665 0.4493; 0.4573 0.7666 0.4205; 0.9221 0.9000 0.4189; 0.5429 0.2779 0.4179; 0.9114 0.5385 0.3946; 0.4404 0.5354 0.3601; 0.5600 0.0232 0.3584; 0.0845 0.1640 0.3556; 0.0803 0.8147 0.3292; 0.9043 0.4916 0.3081; 0.4588 0.2908 0.2974; 0.5212 0.7849 0.2932", "Hf": "0.7182 0.2122 0.7247; 0.2607 0.4749 0.6748; 0.7342 0.7261 0.6079; 0.2705 0.9853 0.5466; 0.7319 0.2431 0.4847; 0.2656 0.5050 0.4265; 0.7389 0.7575 0.3601; 0.2987 0.0242 0.3030", "Zr": "0.7422 0.7397 0.7225; 0.2733 0.9972 0.6619; 0.7389 0.2623 0.5994; 0.2721 0.5200 0.5402; 0.7352 0.7795 0.4759; 0.2697 0.0374 0.4149; 0.7369 0.3052 0.3535; 0.2780 0.5550 0.2998", "Cl": "0.0205 0.0649 0.2373"}}, "notes_on_the_results": {"doubts": ["The bare film that its change counts from is only metastable, 0.21 J/m² over one that has left the phase, in r²SCAN+rVV10."]}, "run_times": ["a crystal's r²SCAN+rVV10 relaxation in VASP, with steps from PET-MAD, 2 runs (12 atoms): 255 to 281 s each on 16 vCPUs (AMD EPYC, Intel Xeon).", "a search of the faces with the learned potential PET-MAD, 5 runs (48 to 50 atoms): 225 to 333 s each on 16 vCPUs (AMD EPYC, Intel Xeon).", "a film's r²SCAN+rVV10 relaxation in VASP, with steps from PET-MAD, 9 runs (48 to 50 atoms): 386 to 1,364 s each on 16 vCPUs (AMD EPYC, Intel Xeon).", "relaxations with the learned potential PET-MAD, 5 runs (48 to 50 atoms): 33 to 87 s each on 8 vCPUs (AMD EPYC, Intel Xeon).", "a film's single points in VASP, in r²SCAN+rVV10, r²SCAN, PBEsol and the LDA, with Bader's charges by critic2, 2 runs (48 to 50 atoms): 707 to 1,227 s each on 16 vCPUs (AMD EPYC).", "a film's one-shot HSE06 single point in VASP, after one in r²SCAN+rVV10, 2 runs (48 to 50 atoms): 612 to 762 s each on 16 vCPUs (AMD EPYC).", "a film's HSE06 single point in VASP, after one in r²SCAN+rVV10, 2 runs (48 to 50 atoms): 5,399 to 5,408 s each on 32 vCPUs (AMD EPYC, Intel Xeon).", "a crystal's single points in VASP, in r²SCAN+rVV10, r²SCAN, PBEsol and the LDA, with Bader's charges by critic2 (12 atoms): 143 s on 8 vCPUs (Intel Xeon).", "a crystal's one-shot HSE06 single point in VASP, after one in r²SCAN+rVV10, 3 runs (12 atoms): 174 to 288 s each on 8 vCPUs (AMD EPYC).", "a crystal's HSE06 single point in VASP, after one in r²SCAN+rVV10, 3 runs (12 atoms): 929 to 1,161 s each on 32 vCPUs (AMD EPYC).", "a crystal's single points in VASP, in r²SCAN+rVV10, r²SCAN, PBEsol and the LDA, with Bader's charges by critic2, 2 runs (12 atoms): 169 to 322 s each on 16 vCPUs (AMD EPYC).", "a molecule's r²SCAN+rVV10 relaxation in VASP, and its single points in the other functionals (2 atoms): 239 s on 16 vCPUs (AMD EPYC)."]}